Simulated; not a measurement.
{"formula": "C6H12N2O8S3Zn", "space_group": "P2_1", "property": "band gap", "method": {"name": "HSE06, without phonons or spin–orbit coupling, but for the values that name the coupling", "program": "dft", "known_error": "In our tests on crystals other than halides to which it gave 4 to 6 eV, HSE06 missed 14 measured band gaps by 0.4 eV on average, nearly always too narrow, and 28 edges of absorption by as much, either way."}, "notes": ["HSE06's band edges were sought on its k-mesh, at points where the ground state's bands lie at or near their edges, and where its own levels pointed to a narrower gap. So a place that symmetry doesn't fix is usually taken from those bands, and is only rough.", "Coordinates of k are in the reciprocal axes of the conventional cell."], "values": {"band_gap_eV": 4.11, "gap_type": "direct", "valence_top_at": "near k = (0.22, 0.01, 0)", "conduction_bottom_at": "near k = (0.22, 0.01, 0)", "least_direct_gap_eV": 4.11, "band_gap_with_spin_orbit_eV": 4.11}, "structure": {"cell": {"a": 5.028, "b": 9.169, "c": 13.575, "beta": 94.44}, "sites": [["N", "2a", 0.0638, 0, 0.2946], ["N", "2a", 0.1181, 0.5672, 0.6506], ["H", "2a", 0.0386, 0.5691, 0.9484], ["H", "2a", 0.0597, 0.077, 0.1652], ["H", "2a", 0.1814, 0.1164, 0.8785], ["H", "2a", 0.2243, 0.0412, 0.7783], ["H", "2a", 0.329, 0.3914, 0.0159], ["H", "2a", 0.3019, 0.6879, 0.735], ["H", "2a", 0.3025, 0.509, 0.0939], ["H", "2a", 0.3699, 0.3095, 0.4272], ["H", "2a", 0.3293, 0.3323, 0.8354], ["H", "2a", 0.455, 0.9773, 0.1864], ["H", "2a", 0.4454, 0.9311, 0.6404], ["H", "2a", 0.4463, 0.2781, 0.2193], ["Zn", "2a", 0.1135, 0.8318, 0.8833], ["C", "2a", 0.1583, 0.8793, 0.3354], ["C", "2a", 0.132, 0.4348, 0.3188], ["C", "2a", 0.1603, 0.4958, 0.5699], ["C", "2a", 0.2733, 0.8105, 0.0923], ["C", "2a", 0.3688, 0.4193, 0.3956], ["C", "2a", 0.4653, 0.8588, 0.1784], ["O", "2a", 0.0495, 0.7624, 0.1066], ["O", "2a", 0.061, 0.0139, 0.666], ["O", "2a", 0.0595, 0.1293, 0.1019], ["O", "2a", 0.1572, 0.3585, 0.2417], ["O", "2a", 0.1934, 0.4527, 0.0455], ["O", "2a", 0.2869, 0.0399, 0.8497], ["O", "2a", 0.3631, 0.8281, 0.0076], ["O", "2a", 0.3833, 0.7332, 0.7958], ["S", "2a", 0.0243, 0.8373, 0.4463], ["S", "2a", 0.4058, 0.7706, 0.293], ["S", "2a", 0.3981, 0.5528, 0.4927]], "relaxed_in": "r²SCAN+rVV10", "starting_structure": "a measured one from the Crystallography Open Database"}, "ground_state": {"method": "r²SCAN+rVV10", "program": "dft", "energy_above_hull_meV_per_atom": 173, "band_gap_eV": 3.28, "magnetic_order": "none"}, "notes_on_the_results": {"notes": ["The conduction bands are as low at a point near k = (0.25, 0, −0.23), to within 0.01 eV.", "Spin–orbit coupling doesn't change the gap in r²SCAN on this structure, and so is taken not to change HSE06's.", "The remaining notes are on the crystal's structure and ground state.", "Its volume ends 6% smaller than in the measured structure from which it began. The calculation leaves out thermal and zero-point expansion."]}, "run_times": {"this_property": ["HSE06 single point with band energies (64 atoms, 8 k-points, bands at 7 k-points): 61 s on 16 vCPUs (AMD EPYC).", "r²SCAN single point, 2 runs (64 atoms): 11 s (16 k-points) and 29 s (72 k-points) on 16 vCPUs (AMD EPYC).", "r²SCAN single point with band energies, 3 runs (64 atoms, 16 k-points): from 27 s (bands at 26 k-points) to 39 s (bands at 68 k-points) on 16 vCPUs (AMD EPYC), summing to 94 s.", "r²SCAN+SOC single point with band energies (64 atoms, 16 k-points, with a search for the band edges over many further k-points): 3.2 min on 16 vCPUs (AMD EPYC).", "Together these used 1.7 vCPU-hours.", "Of these, the runs added for a study of the band edges with spin–orbit coupling (methods run: r²SCAN, r²SCAN+SOC) used 88 vCPU-minutes.", "A calculation may also rest on runs that weren't added for it."]}}